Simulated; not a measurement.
{"formula": "K3Sr2USe6", "space_group": "C2/m", "property": "magnetic ground state among collinear orders", "method": {"name": "r²SCAN+rVV10", "program": "dft", "known_error": "On compounds of Ce, Yb and the actinides in our tests, it told rightly whether a magnet has a net moment or is an antiferromagnet in 29 of 41, and gave moments to 30 of 43 that have no magnetic order. Its competing phases and elements may have used any of our builds. Put on one zero, their energies agreed within 0.13 meV per atom in nine of ten, but about one magnetic run in fifty ended in another state."}, "notes": ["The moments are spins alone, and a site's is that within a sphere whose radius is about 0.4 of its atom's shortest bond.", "A label such as Se1 counts that element's sites, in the structure's order.", "The values with spin–orbit coupling rest on a further run, with no atom moved and the spins started along c. All the others leave it out. A small change in an actinide's spin doesn't show that the coupling matters little.", "A partly filled 5f shell has several states in r²SCAN, and a calculation can end in one that is up to 0.1 eV per atom above the lowest, with another gap and another ranking of the magnetic orders.", "The moments on uranium are the spins alone, without the orbital moment, which opposes the spin and is usually as large or larger. The real moments on uranium, and their order, may be quite different, or they may vanish.", "r²SCAN puts the filled 5f levels of uranium too high and the empty ones too low, so the real gap may be much wider than r²SCAN's.", "With spin–orbit coupling a gap in r²SCAN+rVV10 is usually too narrow, so it needn't be nearer the real one than the gap without."], "caution": "Some of these results are doubtful; see the notes after them.", "structure": {"cell": {"a": 7.57, "b": 13.094, "c": 7.92, "beta": 108.69}, "sites": [["K", "2a", 0, 0, 0], ["K", "4g", 0, 0.327, 0], ["Sr", "4h", 0, 0.1661, 0.5], ["U", "2d", 0, 0.5, 0.5], ["Se", "4i", 0.2708, 0, 0.713], ["Se", "8j", 0.2223, 0.3486, 0.7127]], "relaxed_in": "r²SCAN+rVV10", "starting_structure": "a calculated one from the Alexandria database"}, "values": {"magnetic_order": "antiferromagnetic", "kind_of_order_is_decided_in_this_method": true, "net_moment_μB_per_formula_unit": 0.0, "site_moments_μB": {"U": [1.35, -1.35], "Se1": [0.05, -0.05], "Se2": [0.05, -0.05]}, "with_spin_orbit": {"sizes_of_spin_moments_μB": {"U": 1.22}}, "without_it_on_the_same_k_points": {"sizes_of_spin_moments_μB": {"U": 1.35}}, "list_of_orders": [{"order": "the ground state's order (spins opposed in half of the U–U pairs at 7.56 Å and none at 7.92 Å)", "energy_meV_per_magnetic_atom": -1.4}, {"order": "spins opposed in all of the U–U pairs at 7.56 Å and all at 7.92 Å", "energy_meV_per_magnetic_atom": -1.4}, {"order": "spins opposed in half of the U–U pairs at 7.56 Å and all at 7.92 Å", "energy_meV_per_magnetic_atom": -1.4}, {"order": "spins opposed in all of the U–U pairs at 7.56 Å and none at 7.92 Å", "energy_meV_per_magnetic_atom": -1.3}, {"order": "parallel spins", "energy_meV_per_magnetic_atom": 0}]}, "ground_state": {"method": "r²SCAN+rVV10", "program": "dft", "energy_above_hull_meV_per_atom": 0}, "notes_on_the_results": {"notes": ["By their coarse meshes of k-points, the list's energies can be several meV off.", "Spins are opposed in 2/3 of the U–U pairs at 7.56 Å and in none at 7.92 Å. The spins form alternating (110) layers, 6.3 Å apart. With its spins parallel, the net moment is 1.00 μB per formula unit, which counts the spin outside the spheres too. The spins lie 7.6 Å or more apart and hardly couple, so they would be paramagnetic at all but the lowest temperatures.", "This is the lowest state found from seven collinear starts. The list's distances and energies, per U, are from rougher runs with fewer k-points, on the structure relaxed from parallel spins. With the full k-points, and relaxed only where that promised a gain, this state lies 1.4 meV per U below parallel spins. Relaxing this order promised next to no gain, so its structure is the one to which the parallel start relaxed. The list leaves out further states, from −0.9 up.", "The ground state's band edges weren't searched for again with spin–orbit coupling, so its gap with that may be too wide."]}}